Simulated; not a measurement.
{"formula": "LiClO4", "space_group": "Pnma", "property": "relaxed structure and ground state", "method": {"name": "r²SCAN", "program": "VASP 6.6.1", "in_general": "The crystal is relaxed with density functional theory in VASP, a plane-wave PAW code, using r²SCAN, a meta-GGA functional, with spin. DFT starts from a learned potential's guess (PET-MAD or PET-OMat) where that lies near the starting structure, and from the starting structure too where the guess goes far. A few collinear magnetic orders are tried wherever a moment survives, and the relaxation keeps the starting symmetry unless such an order lowers it. All this is at 0 K, for perfectly ordered crystals, without zero-point energy, spin–orbit coupling, a Hubbard U or long-range dispersion forces. VASP gives the energies, forces and stresses, and our own optimiser moves the atoms and the cell, with the stress corrected for the finite cutoff."}, "values": {"volume_Å3_per_atom": 11.82, "density_g_per_cm3": 2.49, "formation_energy_eV_per_atom": -0.624, "cohesive_energy_eV_per_atom": 2.97, "band_gap_eV": 6.95, "least_direct_gap_eV": 6.99, "magnetic_order": "none"}, "structure": {"cell": {"a": 8.653, "b": 6.786, "c": 4.831}, "sites": [["Li", "4a", 0, 0, 0], ["Cl", "4c", 0.1823, 0.25, 0.465], ["O", "4c", 0.1299, 0.25, 0.7492], ["O", "4c", 0.3508, 0.25, 0.4556], ["O", "8d", 0.1281, 0.0748, 0.3283]], "relaxed_in": "r²SCAN", "starting_structure": "a measured one from the Crystallography Open Database", "before_relaxation": {"space_group": "Pnma", "cell": {"a": 8.657, "b": 6.913, "c": 4.832}, "sites": [["Li", "4a", 0, 0, 0], ["Cl", "4c", 0.1826, 0.25, 0.4581], ["O", "4c", 0.129, 0.25, 0.7395], ["O", "4c", 0.3499, 0.25, 0.4533], ["O", "8d", 0.1291, 0.0793, 0.3211]]}}, "measured": ["Measured at an unlisted temperature: a = 8.657 Å, b = 6.913 Å and c = 4.832 Å (Wickleder, Zeitschrift für anorganische und allgemeine Chemie 629, 1466, 2003; COD 1536552). The relaxed volume is 1.9% smaller. In the measured cell, the relaxed fractional coordinates put every atom within 0.05 Å of its measured place."], "notes_on_the_results": {"notes": ["Relaxed LiClO₄: space group Pnma, 24 atoms in the primitive cell, 11.82 Å³ per atom, 2.49 g/cm³", "Neighbours: Li has 6 O (2 at 2.00, 2 at 2.14 and 2 at 2.37 Å) [LiO₆ octahedron, uneven bonds, angles 77 to 103°]. Cl has 4 O (2 at 1.44, 1 at 1.45 and 1 at 1.46 Å). O1 has 1 Cl at 1.45 Å and 2 Li at 2.37 Å. O2 has 1 Cl at 1.46 Å and 2 Li at 2.14 Å. O3 has 1 Cl at 1.44 Å and 1 Li at 2.00 Å. The shortest Li–Li distance is 3.39 Å.", "Formation energy: −0.624 eV per atom, from bcc Li (space group Im-3m), Cl₂ molecules and O₂ molecules.", "Cohesive energy: 2.97 eV per atom, from free atoms. The elements' own are Li 1.58, Cl 1.28, O 2.81.", "Magnetism: no moments survive from a start with parallel spins.", "Band gap (r²SCAN): 6.95 eV, indirect, from the zone-boundary point k = (0, 0.5, 0) to Γ. The least direct gap is 6.99 eV, at Γ. Here k is in the reciprocal axes of the conventional cell."]}, "run_times": {"this_calculation": ["The learned potential PET-MAD, first guess at the structure, which DFT may not use (24 atoms): 15 s on 4 vCPUs (AMD EPYC).", "VASP, r²SCAN single point (24 atoms, 24 k-points, spin-polarised, light settings): 7.7 min on 4 vCPUs (AMD EPYC).", "VASP, r²SCAN single point (24 atoms, 72 k-points): 2.8 min on 16 vCPUs (AMD EPYC).", "The learned potential PET-OMat, finite-difference Hessian to precondition DFT's relaxation (24 atoms): 8 s on 4 vCPUs (Intel Xeon).", "VASP, r²SCAN relaxation (24 atoms, 24 k-points, 3 steps): 4.6 min on 16 vCPUs (AMD EPYC).", "VASP, r²SCAN single point with band energies (24 atoms, 36 k-points, bands at 85 k-points): 6.1 min on 16 vCPUs (AMD EPYC).", "Together these used 4.1 vCPU-hours."]}}